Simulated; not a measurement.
{"formula": "C7H8KNO3", "space_group": "P2_1/c", "property": "effective masses", "method": {"name": "r²SCAN+rVV10 without spin–orbit coupling or phonons, as the bare bands' conductivity masses, averaged over each edge's carriers at 300 K", "program": "The DFT code and BoltzTraP2 26.3.1"}, "notes": ["The layers lie in the bc plane.", "A carrier's mass is the harmonic mean over directions.", "The distance to the next band is the least at one k-point, among the states within 0.1 eV of the edge.", "A density-of-states mass gives the effective density of states at 300 K, and can lie under the conductivity mass where a band isn't parabolic.", "Values are capped at 50 mₑ. A heavier mass is only rough, and the interpolation's noise can make it far too light.", "Coordinates of k are in the reciprocal axes of the conventional cell.", "The remaining notes are on the crystal's structure and ground state.", "The gap in r²SCAN+rVV10 is typically 20 to 30% too narrow, by our tests."], "caution": "Some of these results are doubtful; see the notes after them.", "values": {"electron_mass_mₑ": 31, "electron_masses_by_direction_mₑ": {"along b": 21, "at 3° from the normal to the ab plane": 25, "at 3° from a": "over 50"}, "electron_mass_within_layers_mₑ": 23, "electron_density_of_states_mass_mₑ": 13, "effective_density_of_conduction_states_at_300_K_per_cm3": 1.2e+21, "conduction_bottom_at": "zone-boundary point k = (0.5, 0, 0)", "distance_to_the_next_conduction_band_eV": 0.0, "hole_mass_mₑ": 15, "hole_masses_by_direction_mₑ": {"along c": 7.3, "along b": 18, "normal to the bc plane": "over 50"}, "hole_mass_within_layers_mₑ": 10, "hole_density_of_states_mass_mₑ": 13, "effective_density_of_valence_states_at_300_K_per_cm3": 1.2e+21, "valence_top_at": "zone-boundary point k = (0, 0.5, 0)", "distance_to_the_next_valence_band_eV": 0.0}, "structure": {"cell": {"a": 14.582, "b": 7.457, "c": 7.298, "beta": 96.78}, "sites": [["K", "4e", 0.0197, 0.2449, 0.0711], ["C", "4e", 0.1516, 0.5852, 0.7824], ["C", "4e", 0.2523, 0.5511, 0.7727], ["C", "4e", 0.2957, 0.6479, 0.6437], ["C", "4e", 0.3046, 0.075, 0.3857], ["C", "4e", 0.3877, 0.6225, 0.62], ["C", "4e", 0.3984, 0.0981, 0.3632], ["C", "4e", 0.4393, 0.4984, 0.7323], ["O", "4e", 0.1053, 0.0276, 0.3618], ["O", "4e", 0.1173, 0.7265, 0.7062], ["O", "4e", 0.1285, 0.0643, 0.8316], ["N", "4e", 0.2665, 0.1799, 0.513], ["H", "4e", 0.1402, 0.5588, 0.2926], ["H", "4e", 0.1864, 0.1143, 0.8899], ["H", "4e", 0.2075, 0.1305, 0.554], ["H", "4e", 0.2541, 0.7442, 0.5598], ["H", "4e", 0.312, 0.2307, 0.6152], ["H", "4e", 0.418, 0.699, 0.5161], ["H", "4e", 0.4385, 0.1935, 0.4519], ["H", "4e", 0.4881, 0.5231, 0.2807]], "relaxed_in": "r²SCAN+rVV10", "starting_structure": "a measured one from the Crystallography Open Database"}, "ground_state": {"method": "r²SCAN+rVV10", "program": "dft", "energy_above_hull_meV_per_atom": 109, "magnetic_order": "none"}, "notes_on_the_results": {"notes": ["Electrons, whose edge lies at the zone-boundary point k = (0.5, 0, 0): 21.2 mₑ along b, 24.8 at 3° from the normal to the ab plane and 99 at 3° from a, with a harmonic mean of 30.8. Within the layers the mass runs from 21.2 mₑ along b to 24.9 along c, with a harmonic mean of 22.9. Their density-of-states mass, with all bands and valleys, is 13.1 mₑ. At the edge's own wavevector, the next band lies 0.09 eV higher. Among the states within 0.1 eV of the edge, that vertical distance falls to zero.", "Holes, whose edge lies at the zone-boundary point k = (0, 0.5, 0): 7.29 mₑ along c, 17.6 along b and 410 normal to the bc plane, with a harmonic mean of 15.3. Within the layers the mass runs from 7.29 mₑ along c to 17.6 along b, with a harmonic mean of 10.3. Their density-of-states mass, with all bands and valleys, is 13.0 mₑ. Two bands meet at the edge, to within 5 meV."], "on_the_method": {"known_error": "We have no test on bands as narrow as its electrons' and holes', whose masses depend strongly on the functional, and whose real carriers often hop as small polarons."}}, "run_times": {"this_property": ["r²SCAN+rVV10 single point with band energies, 5 runs (80 atoms, 18 k-points): from 9 s (bands at 1 k-point) to 83 s (bands at 320 k-points) on 16 vCPUs (AMD EPYC), summing to 4.3 min.", "BoltzTraP2, band interpolation and Boltzmann transport (80 atoms, 8 bands, 137 irreducible k-points): 2 s on 4 vCPUs (AMD EPYC).", "Together these used 68 vCPU-minutes."]}}